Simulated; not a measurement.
{"material": "GaN with Gd on 16.7% of the cation sites, as a (0001) film at +2% biaxial strain", "series": ["GaN with 8 X on cation sites, in a cell of 48 formula units, as a film at +2% strain: the element X changes", "GaN with n Gd on cation sites, in a cell of 48 formula units, as a film at +2% strain: the number n changes", "GaN with 8 Gd on cation sites, in a cell of 48 formula units, as a film: the strain changes"], "method": "Plane-wave PAW DFT in our DFT code, with static nuclei, in a neutral periodic cell of 48 formula units, Ga40Gd8N48. Structures were searched with the learned potential PET-MAD, which also proposed the steps, and relaxed on r²SCAN+rVV10's forces at the k-point (¼, ¼, ¼). Values in r²SCAN, PBEsol and LDA are each relaxed again in that functional, on its own lattice, and HSE06's are single points on the r²SCAN+rVV10 structures. Energies, gaps and charges are taken on four k-points that include Γ, after a search for lower electronic states, which also tries spin in the main method, and in the others if the gap is narrow. A gap is between the last filled and the first empty level there, a defect's included. The smooth cutoff is centred at 570 eV, or 510 eV in HSE06. The film is a bulk cell with no surfaces, whose plane is held at this strain from the same composition's stress-free wurtzite phase (positive is tensile). Its height is free. The cations are in one fixed quasi-random arrangement. The 4f shell of Gd is held in the core. Coordinations are Hoppe's effective ones, with their weighted bond lengths. The dopants' and vacancies' sites aren't searched again in the reversed state, so it can differ in energy. Uniform reversal is a climbing elastic band on which the columns of atoms along c are held in step. The atoms are otherwise free. A barrier is its top over the starting state. That top wasn't tested for a second unstable direction, so a lower way may lie beside it. The polarisation is half the charge that a reversal moves along c, by Berry phases. Those phases, and the images' and the reversed state's energies, are at (¼, ¼, ¼). The steepest slope is the field along c at which the band's own path would run downhill throughout. Nothing is relaxed in a field, so it only estimates the intrinsic coercive field. Real films switch by nuclei and moving walls, at lower fields. The free path holds no atoms, and its barrier depends on the cell's size. It was searched with PET-MAD, on which its way between the saddles rests. The other methods have only the saddle that is highest in the main one.", "known_errors": ["The checks against measurements give mean differences, for r²SCAN+rVV10 unless another method is named. Our marks were set beforehand. A value's is in brackets, and changes between compositions or stresses have to be within 50% of their size, with 80% going the right way.", "The polarisation, against the remanent one of AlScN, AlBN, AlYN, AlGdN, GaScN and ZnMgO films: 7% off on 15 values (mark 10%); the changes are 37% off; 6 of 6 go the right way. This met our marks.", "The steepest slope of a uniform reversal's energy against its polarisation, in stress-free cells, against alloy films' coercive fields: 4.0 times as large on 9 values (mark 50%). This missed our marks. In clamped AlScN it's 6 times. Films switch by nuclei and moving walls.", "That slope's relative changes, against those of coercive fields: the changes are 39% off; 12 of 14 go the right way. This met our marks.", "Barriers have no measured values. Other dopants weren't checked, nor the effects of vacancies.", "VASP's r²SCAN+rVV10 differs by 1% on 6 barriers (of 228 meV per formula unit on average).", "In undoped crystals, on 24 barriers (of 409 meV per formula unit on average), the differences from the RPA are 3% for r²SCAN+rVV10, 4% for r²SCAN, 8% for PBEsol, 4% for LDA and 2% for HSE06.", "The free path is searched twice, the second time harder, and the lower sound one is kept. ", "Our DFT code warns that the Berry phases' mesh is coarse, but 2×2×4 k-points changed 7 polarisations by 0.2% at most.", "Another quasi-random arrangement of the dopants changed 12 uniform barriers by 4% on average, and 19 meV per formula unit at most."], "starting_state": {"r²SCAN+rVV10": {"a_A": 3.356, "c_A": 5.186, "c_over_a": 1.545, "mean_u": 0.3885, "least_and_most_buckling_of_a_column_A": [0.21, 0.68], "volume_per_cation_site_A3": 25.29, "by_element": {"Ga": {"coordination": 4.0, "bond_A": 1.977, "bader_charge_e": 1.63}, "Gd": {"coordination": 4.1, "bond_A": 2.266, "bader_charge_e": 1.92}, "N": {"coordination": 3.7, "bond_A": 1.996, "bader_charge_e": -1.68}}, "mean_stress_in_the_plane_GPa": 6.2}, "gap_eV": {"r²SCAN+rVV10": 1.99, "HSE06": 2.81}}, "uniform_reversal": {"by the layered hexagonal structure": {"motion": "Each buckled layer flattens, and buckles the other way.", "barrier_meV_per_formula_unit": {"r²SCAN+rVV10": 376.3, "r²SCAN": 375.8, "PBEsol": 350.7, "LDA": 367.0, "HSE06": 382.9}, "polarisation_uC_per_cm2": {"r²SCAN+rVV10": 112.1, "r²SCAN": 111.9, "PBEsol": 111.9, "LDA": 113.8}, "steepest_slope_as_a_field_there_and_back_MV_per_cm": {"r²SCAN+rVV10": [32.0, 32.1], "r²SCAN": [32.1, 32.2], "PBEsol": [29.7, 29.9], "LDA": [31.5, 31.6]}, "reversed_state's_energy_meV_per_formula_unit": {"r²SCAN+rVV10": 2.4, "r²SCAN": 2.2, "PBEsol": 1.8, "LDA": 2.2}, "r²SCAN+rVV10": {"anions'_mean_travel_against_the_cations_A": 1.156, "effective_charge_of_an_anion_over_that_travel_e": -3.06, "images": {"charge_switched_uC_per_cm2": [0.0, 6.0, 18.8, 37.1, 58.7, 84.3, 112.4, 139.7, 165.3, 187.1, 205.2, 218.2, 224.2], "energy_meV_per_formula_unit": [0.0, 12.0, 57.4, 143.8, 248.7, 340.2, 376.7, 342.3, 252.4, 146.3, 60.3, 14.4, 2.4], "largest_force_left_eV_per_A": 0.06}}, "top": {"r²SCAN+rVV10": {"a_A": 3.356, "c_A": 4.974, "c_over_a": 1.482, "mean_u": 0.5002, "least_and_most_buckling_of_a_column_A": [-0.02, 0.01], "volume_per_cation_site_A3": 24.26, "by_element": {"Ga": {"coordination": 3.3, "bond_A": 1.908, "bader_charge_e": 1.66}, "Gd": {"coordination": 4.4, "bond_A": 2.244, "bader_charge_e": 1.9}, "N": {"coordination": 3.0, "bond_A": 1.924, "bader_charge_e": -1.7}}, "mean_stress_in_the_plane_GPa": -6.9}, "gap_eV": {"r²SCAN+rVV10": 1.73, "HSE06": 2.5}}}}, "lowest_free_path_found": {"search": "PET-MAD relaxed 10 paths, towards 1 reversed state. The one that was kept, by its r²SCAN+rVV10 top, began as the route by the layered hexagonal structure, taken by single columns. It has 18 high summits in PET-MAD, of which r²SCAN+rVV10 refined 2.", "barrier_meV_per_formula_unit": {"r²SCAN+rVV10": 80.8, "r²SCAN": 76.7, "PBEsol": 76.4, "LDA": 81.3, "HSE06": 75.7}, "r²SCAN+rVV10": {"barrier_eV_per_cell": 3.88, "barrier_over_the_lowest_uniform_one": 0.21, "columns_at_the_top": {"under a fifth of the way": 15, "on their way": 1, "over four fifths of the way": 8}}, "top": {"r²SCAN+rVV10": {"a_A": 3.356, "c_A": 5.234, "c_over_a": 1.56, "mean_u": 0.4604, "least_and_most_buckling_of_a_column_A": [-0.66, 0.69], "volume_per_cation_site_A3": 25.53, "by_element": {"Ga": {"coordination": 3.9, "bond_A": 1.968, "bader_charge_e": 1.63}, "Gd": {"coordination": 4.1, "bond_A": 2.275, "bader_charge_e": 1.93}, "N": {"coordination": 3.6, "bond_A": 1.986, "bader_charge_e": -1.68}}, "mean_stress_in_the_plane_GPa": 4.4}, "gap_eV": {"r²SCAN+rVV10": 1.81, "HSE06": 2.62}}}, "changes": {"from": "GaN with Gd on 16.7% of the cation sites, as a (0001) film at 0% biaxial strain", "the barrier to uniform reversal by the layered hexagonal structure, in meV per formula unit": {"r²SCAN+rVV10": -83.0, "r²SCAN": -74.3, "PBEsol": -81.7, "LDA": -88.4, "HSE06": -75.6, "methods_agree_on_the_sign": "yes"}, "the barrier on the lowest free path found, in meV per formula unit": {"r²SCAN+rVV10": -12.9, "r²SCAN": -11.2, "PBEsol": -11.7, "LDA": -13.3, "HSE06": -9.5, "methods_agree_on_the_sign": "yes"}, "the polarisation that reverses by the layered hexagonal structure, in μC/cm²": {"r²SCAN+rVV10": -8.8, "r²SCAN": -8.4, "PBEsol": -8.7, "LDA": -9.2, "methods_agree_on_the_sign": "yes"}}, "r²SCAN+rVV10_structure_at_the_top_by_the_layered_hexagonal_structure": {"cell_A": [[10.068, 0.0, 0.0], [0.0, 11.625, 0.0], [0.0, 0.0, 9.949]], "fractional_positions": {"Ga": "0.9996 0.0031 0.9679; 0.1618 0.2460 0.9670; 0.9985 0.1631 0.2213; 0.1655 0.4093 0.2075; 0.9924 0.9995 0.4762; 0.1539 0.2468 0.4752; 0.9936 0.1678 0.7244; 0.1581 0.4061 0.7308; 0.0050 0.5006 0.9605; 0.1591 0.7572 0.9663; 0.0088 0.6760 0.2165; 0.1625 0.9280 0.2029; 0.9941 0.5014 0.4852; 0.1558 0.7531 0.4722; 0.9958 0.6677 0.7295; 0.1565 0.9247 0.7369; 0.3297 0.0023 0.9686; 0.4996 0.2499 0.9752; 0.3273 0.1714 0.2116; 0.4990 0.3983 0.2191; 0.5049 0.2449 0.4714; 0.3279 0.1612 0.7316; 0.3315 0.4927 0.9682; 0.4993 0.7498 0.9622; 0.4967 0.9312 0.2211; 0.5058 0.7527 0.4822; 0.5055 0.9219 0.7219; 0.8344 0.2566 0.9695; 0.6681 0.1608 0.2334; 0.6736 0.9973 0.4752; 0.8334 0.2489 0.4785; 0.6716 0.1614 0.7132; 0.8393 0.4199 0.7248; 0.6685 0.5013 0.9739; 0.8412 0.7460 0.9718; 0.8425 0.9202 0.2322; 0.6721 0.5003 0.4732; 0.8392 0.7502 0.4772; 0.6807 0.6739 0.7247; 0.8385 0.9155 0.7153", "Gd": "0.3278 0.0032 0.4728; 0.5121 0.4062 0.7265; 0.3256 0.6650 0.2135; 0.3248 0.4852 0.4664; 0.3281 0.6727 0.7241; 0.6711 0.0005 0.9720; 0.8436 0.4160 0.2242; 0.6682 0.6745 0.2235", "N": "0.0005 0.0055 0.2160; 0.1575 0.2463 0.2012; 0.9970 0.1609 0.4854; 0.1332 0.4018 0.4720; 0.9940 0.0052 0.7285; 0.1627 0.2422 0.7413; 0.9914 0.1680 0.9608; 0.1664 0.4129 0.9670; 0.0297 0.5185 0.2151; 0.1527 0.7705 0.1885; 0.0029 0.6623 0.4881; 0.1417 0.9092 0.4704; 0.0026 0.4995 0.7309; 0.1434 0.7658 0.7503; 0.9987 0.6628 0.9580; 0.1657 0.9267 0.9699; 0.3293 0.0077 0.2218; 0.5011 0.2366 0.2206; 0.3277 0.1939 0.4662; 0.5254 0.4050 0.4778; 0.3277 0.9969 0.7197; 0.4994 0.2194 0.7248; 0.3333 0.1671 0.9768; 0.4978 0.4153 0.9662; 0.3350 0.4702 0.2249; 0.4931 0.7762 0.2177; 0.3290 0.6841 0.4723; 0.5189 0.9124 0.4869; 0.3160 0.4851 0.7107; 0.5232 0.7589 0.7268; 0.3329 0.6600 0.9685; 0.4799 0.9105 0.9564; 0.6695 0.9980 0.2223; 0.8339 0.2304 0.2436; 0.6676 0.1608 0.4752; 0.8326 0.4188 0.4740; 0.6766 0.9991 0.7252; 0.8301 0.2552 0.7046; 0.6701 0.1885 0.9717; 0.8402 0.4187 0.9747; 0.6462 0.4885 0.2019; 0.8578 0.7606 0.2492; 0.6675 0.6633 0.4734; 0.8334 0.9169 0.4707; 0.6919 0.5151 0.7449; 0.8390 0.7545 0.6999; 0.6712 0.6722 0.9744; 0.8556 0.9030 0.9772"}}, "run_times": ["one route's r²SCAN+rVV10 relaxations and elastic bands in our DFT code, with starts and steps from PET-MAD (96 atoms): 710 s on 8 vCPUs (AMD EPYC).", "a search for paths with PET-MAD, and its r²SCAN+rVV10 saddles in our DFT code, 2 runs (96 atoms): 1,779 to 8,501 s each on 16 vCPUs (Intel Xeon).", "r²SCAN+rVV10 single points in our DFT code, with a search for lower electronic states and Bader charges (96 atoms): 675 s on 8 vCPUs (AMD EPYC 9755).", "the phases, bands and saddle relaxed again in r²SCAN, in our DFT code, with steps from PET-MAD (96 atoms): 798 s on 8 vCPUs (Intel Xeon).", "r²SCAN single points in our DFT code, with a search for lower electronic states (96 atoms): 256 s on 8 vCPUs (AMD EPYC).", "the phases, bands and saddle relaxed again in PBEsol, in our DFT code, with steps from PET-MAD (96 atoms): 468 s on 8 vCPUs (Intel Xeon).", "PBEsol single points in our DFT code, with a search for lower electronic states (96 atoms): 207 s on 8 vCPUs (Intel Xeon).", "the phases, bands and saddle relaxed again in LDA, in our DFT code, with steps from PET-MAD (96 atoms): 2,614 s on 8 vCPUs (Intel Xeon).", "LDA single points in our DFT code, with a search for lower electronic states (96 atoms): 210 s on 8 vCPUs (Intel Xeon).", "HSE06 single points in our DFT code, with a search for lower electronic states (96 atoms): 32 s on one H100.", "r²SCAN+rVV10 single points in our DFT code, with a search for lower electronic states and Berry phases (96 atoms): 2,283 s on 8 vCPUs (Intel Xeon).", "r²SCAN single points in our DFT code, with a search for lower electronic states and Berry phases (96 atoms): 891 s on 8 vCPUs (Intel Xeon).", "PBEsol single points in our DFT code, with a search for lower electronic states and Berry phases (96 atoms): 539 s on 8 vCPUs (Intel Xeon).", "LDA single points in our DFT code, with a search for lower electronic states and Berry phases (96 atoms): 540 s on 8 vCPUs (Intel Xeon)."]}